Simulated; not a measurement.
{"formula": "BiB3S6", "space_group": "P1", "property": "band gap", "method": {"name": "HSE06, without phonons or spin–orbit coupling, but for the values that name the coupling", "program": "dft", "known_error": "In our tests on 56 compounds of Tl, Pb or Bi, HSE06 without spin–orbit coupling missed the measured gap by 0.5 eV on average, and was usually too wide."}, "notes": ["HSE06's band edges were sought on its k-mesh, at points where the ground state's bands lie at or near their edges, and where its own levels pointed to a narrower gap. So a place that symmetry doesn't fix is usually taken from those bands, and is only rough.", "The change that spin–orbit coupling makes to the gap is from HSE06 made self-consistent with it.", "In our tests on 16 gaps under 4 eV, HSE06 with the coupling was 0.2 eV narrower than measured on average, and it can be 1 eV narrower in an ionic crystal.", "Coordinates of k are in the reciprocal axes of the conventional cell."], "structure": {"cell": {"a": 4.592, "b": 5.481, "c": 7.775, "alpha": 98.65, "beta": 92.38, "gamma": 114.33}, "sites": [["Bi", "1a", 0, 0, 0], ["B", "1a", 0.4475, 0.2428, 0.6632], ["B", "1a", 0.6951, 0.799, 0.5255], ["B", "1a", 1.0014, 0.3789, 0.3986], ["S", "1a", 0.0898, 0.0817, 0.461], ["S", "1a", 0.3509, 0.4125, 0.8664], ["S", "1a", 0.3748, 0.6493, 0.3341], ["S", "1a", 0.5479, 0.9527, 0.723], ["S", "1a", 0.7292, 0.2589, 0.1815], ["S", "1a", 0.8214, 0.5234, 0.5949]], "relaxed_in": "r²SCAN", "starting_structure": "a calculated one from the Open Quantum Materials Database"}, "values": {"band_gap_eV": 1.76, "gap_type": "indirect", "valence_top_at": "near k = (−0.4, 0.07, 0.5)", "conduction_bottom_at": "near k = (0.03, 0.08, 0.35)", "least_direct_gap_eV": 2.02, "least_direct_gap_at": "near k = (0.06, 0.07, 0.22)", "band_gap_with_spin_orbit_eV": 1.37, "least_direct_gap_with_spin_orbit_eV": 1.66}, "ground_state": {"method": "r²SCAN", "program": "dft", "energy_above_hull_meV_per_atom": 92, "band_gap_eV": 1.25, "band_gap_with_spin_orbit_eV": 0.89, "magnetic_order": "none"}, "run_times": {"this_property": ["HSE06 single point with band energies, 2 runs (10 atoms): 10 s (24 k-points, bands at 5 k-points) and 24 s (90 k-points, bands at 10 k-points) on 16 vCPUs (AMD EPYC).", "HSE06+SOC single point with band energies (10 atoms, 24 k-points, bands at 5 k-points): 55 s on 16 vCPUs (AMD EPYC).", "Together these used 24 vCPU-minutes."]}}